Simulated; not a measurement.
{"material": "Os(0001) on Mo-ended Mo₂B(001) (CuAl₂ structure)", "family": "metal films on borides", "design": {"metal": "Os(0001)", "substrate": "Mo2B(001):Mo"}, "interface": "Os(0001) on Mo-ended Mo₂B(001) (CuAl₂ structure)", "metal_structure": "hcp", "model": "A clean film on a clean face, at 0 K. It is strained to a common cell with at least six of its atoms to a layer, and never to a smaller one or a multiple of that, even where the two lattices match, so it usually meets the face at many different sites. The work of adhesion is the work to part them, or twice the metal's surface energy if that is less. The contact angle follows from it by the Young–Dupré equation.", "method": "r²SCAN+rVV10 with PAW at 450 eV, in the DFT code. The learned potential PET-MAD searched for the face's reconstruction and the film's placing, and DFT relaxed the lowest that it found, with the ceramic's lower half held and the film's outer layers rigid. There is no dipole correction. Each material's crystal and surface energy, and an insulator's band edges, were calculated once beforehand, and aren't among this design's timed runs.", "check_against_measurements": {"summary": "The work of adhesion was compared with published wetting, mostly read at second hand (Samsonov 1973, Passerone 2006 and 2007, and others). Nearly all is of liquid drops, whose works were divided by 0.78, the median ratio of the liquids' measured tensions to the calculated surface energies. On 18 pairs, changes were 1.21 J/m² off, against 1.36 for predicting none. All 18 were calculated to wet fully, though 13 were measured at over 90°, perhaps on oxidised faces. Each value is then twice the metal's surface energy, whatever the substrate. With one disputed pair, Cu on TiB₂, the method is no better than predicting no change. The height is unchecked. Those pairs are all on TiB₂, ZrB₂ and HfB₂, so the other borides are unchecked, as are films of Sb, Bi and compounds.", "properties": {"work of adhesion": {"bar": "missed, with an error in a change of 1.21 J/m² where at most 0.45 was allowed, and 55% of signs right where 80% were needed", "least_change_taken_as_resolved": "1.3 J/m²"}}}, "known_limit": "The work to part is the strained film's, while the metal's surface energy is the unstrained one. The contact angle, the cap on the work of adhesion and any interface energy therefore mix the two, and may be biased where the strain changes the film's area by over 5%, as it does in this cell. The size of that bias wasn't calculated.", "warnings": ["This face's ending names its highest atoms, or an ionic crystal's highest cation, which needn't make up its whole outer plane."], "work_of_adhesion_J_per_m2": 5.84, "work_to_part_J_per_m2": 5.84, "work_to_part_before_sides_relax_J_per_m2": 6.3, "work_to_part_by_PET_MAD_J_per_m2": 5.0, "given_back_as_sides_relax_J_per_m2": {"film": 0.25, "ceramic": 0.2}, "contact_angle_degrees": 53, "metal_surface_energy_J_per_m2": 3.64, "ceramic_surface_energy_mean_of_both_faces_J_per_m2": 3.36, "first_layer_above_highest_ceramic_atom_angstrom": 2.26, "first_layer_to_nearest_ceramic_atom": {"Os–Mo": {"least_angstrom": 2.5, "mean_angstrom": 2.6, "film_atoms": 15, "film_atoms_near_the_least": 15, "near_means_within_angstrom": 0.35}, "Os–B": {"least_angstrom": 3.35, "mean_angstrom": 3.8, "film_atoms": 15, "film_atoms_near_the_least": 3, "near_means_within_angstrom": 0.35}}, "in_the_top_angstrom_of_a_cell_of_the_bare_face": "4 Mo and 1 B", "area_angstrom2": 91.7, "film_principal_strains": [-0.0077, -0.0452], "angle_as_laid_between_film_shortest_in_plane_bond_and_face_shortest_repeat_degrees": 15.9, "k_mesh": [4, 2, 1], "crystals": ["Mo₂B is indexed in I4/mcm, with a = 5.530 Å, c = 4.740 Å, as DFT relaxed it. It started from the Crystallography Open Database's entry 1511240, which PET-MAD relaxed first."], "structure_relaxed_by_PET_MAD": {"cell_angstrom": [[5.53, 5.53, 0.0], [-11.06, 5.53, 0.0], [0.0, 0.0, 27.696]], "elements": ["Mo", "Mo", "Mo", "Mo", "Mo", "Mo", "Mo", "Mo", "Mo", "Mo", "Mo", "Mo", "B", "B", "B", "B", "B", "B", "Mo", "Mo", "Mo", "Mo", "Mo", "Mo", "Mo", "Mo", "Mo", "Mo", "Mo", "Mo", "B", "B", "B", "B", "B", "B", "Mo", "Mo", "Mo", "Mo", "Mo", "Mo", "Mo", "Mo", "Mo", "Mo", "Mo", "Mo", "B", "B", "B", "B", "B", "B", "Mo", "Mo", "Mo", "Mo", "Mo", "Mo", "Mo", "Mo", "Mo", "Mo", "Mo", "Mo", "B", "B", "B", "B", "B", "B", "Os", "Os", "Os", "Os", "Os", "Os", "Os", "Os", "Os", "Os", "Os", "Os", "Os", "Os", "Os", "Os", "Os", "Os", "Os", "Os", "Os", "Os", "Os", "Os", "Os", "Os", "Os", "Os", "Os", "Os", "Os", "Os", "Os", "Os", "Os", "Os", "Os", "Os", "Os", "Os", "Os", "Os", "Os", "Os", "Os", "Os", "Os", "Os", "Os", "Os", "Os", "Os", "Os", "Os", "Os", "Os", "Os", "Os", "Os", "Os"], "positions_angstrom": [[-1.708, 4.618, 13.339], [-7.342, 4.607, 13.311], [3.704, 4.429, 13.341], [-4.522, 3.826, 13.278], [-4.617, 9.103, 13.335], [0.991, 3.813, 13.344], [1.846, 6.61, 13.33], [-3.754, 6.413, 13.321], [-9.342, 6.488, 13.352], [-0.971, 1.773, 13.363], [-0.925, 7.45, 13.329], [-6.547, 7.191, 13.296], [-2.714, 2.833, 12.136], [-2.769, 8.281, 12.175], [-8.332, 8.234, 12.125], [-5.538, 5.518, 12.035], [-0.029, -0.052, 12.212], [0.038, 5.595, 12.177], [0.949, 7.39, 10.948], [-4.593, 7.367, 10.938], [0.907, 1.818, 10.963], [-1.824, 0.926, 10.974], [-1.82, 6.471, 10.965], [-7.396, 6.443, 10.912], [-0.9, 3.716, 10.955], [-6.473, 3.684, 10.936], [-6.472, 9.206, 10.953], [-3.667, 4.608, 10.913], [-3.716, 10.113, 10.978], [1.835, 4.612, 10.958], [-2.743, 2.761, 9.758], [-2.767, 8.295, 9.737], [2.75, 2.768, 9.766], [-5.531, 5.526, 9.791], [-0.005, -0.01, 9.739], [0.008, 5.542, 9.742], [-1.828, 4.593, 8.545], [-7.358, 4.593, 8.545], [3.703, 4.593, 8.545], [-4.593, 3.702, 8.545], [-4.593, 9.233, 8.545], [0.938, 3.702, 8.545], [1.828, 6.468, 8.545], [-3.702, 6.468, 8.545], [-9.233, 6.468, 8.545], [-0.938, 1.828, 8.545], [-0.938, 7.358, 8.545], [-6.468, 7.358, 8.545], [-5.53, 5.53, 7.391], [-11.06, 5.53, 7.391], [0.0, 5.53, 7.391], [-2.765, 2.765, 7.383], [-2.765, 8.295, 7.383], [-8.295, 8.295, 7.383], [0.929, 7.368, 6.202], [-4.601, 7.368, 6.202], [0.929, 1.838, 6.202], [-1.838, 0.929, 6.202], [-1.838, 6.459, 6.202], [-7.368, 6.459, 6.202], [-0.929, 3.692, 6.202], [-6.459, 3.692, 6.202], [-6.459, 9.222, 6.202], [-3.692, 4.601, 6.202], [-3.692, 10.131, 6.202], [1.838, 4.601, 6.202], [-2.765, 2.765, 5.5], [-2.765, 8.295, 5.5], [-8.295, 8.295, 5.5], [-5.53, 5.53, 5.506], [-11.06, 5.53, 5.506], [0.0, 5.53, 5.506], [-2.281, 2.152, 15.654], [-0.418, 3.945, 15.617], [-3.025, 4.723, 15.646], [-5.522, 5.492, 15.364], [-8.034, 6.217, 15.65], [-10.67, 6.951, 15.681], [1.432, 5.771, 15.683], [-1.153, 6.505, 15.682], [-3.694, 7.384, 15.699], [-6.235, 8.152, 15.667], [-8.816, 8.763, 15.626], [-4.825, 2.82, 15.645], [-1.817, 9.121, 15.677], [-4.374, 9.995, 15.683], [-6.983, 10.712, 15.709], [-0.741, 2.505, 17.85], [1.116, 4.315, 17.838], [-1.478, 5.059, 17.863], [-4.063, 5.841, 17.818], [-6.595, 6.582, 17.823], [-9.181, 7.302, 17.851], [2.938, 6.206, 17.825], [0.364, 6.908, 17.832], [-2.195, 7.657, 17.861], [-4.772, 8.438, 17.855], [-7.357, 9.165, 17.839], [-3.332, 3.25, 17.845], [-5.878, 3.997, 17.796], [-8.433, 4.729, 17.847], [-5.506, 11.007, 17.86], [-2.207, 2.148, 20.041], [-0.363, 3.991, 20.041], [-2.944, 4.729, 20.041], [-5.525, 5.466, 20.041], [-8.105, 6.203, 20.041], [-10.686, 6.941, 20.041], [1.48, 5.835, 20.041], [-1.1, 6.572, 20.041], [-3.681, 7.309, 20.041], [-6.262, 8.047, 20.041], [-8.843, 8.784, 20.041], [-4.787, 2.885, 20.041], [-1.838, 9.153, 20.041], [-4.419, 9.89, 20.041], [-6.999, 10.628, 20.041], [-0.732, 2.517, 22.196], [1.112, 4.36, 22.196], [-1.469, 5.097, 22.196], [-4.05, 5.835, 22.196], [-6.631, 6.572, 22.196], [-9.211, 7.31, 22.196], [2.955, 6.203, 22.196], [0.374, 6.941, 22.196], [-2.206, 7.678, 22.196], [-4.787, 8.416, 22.196], [-7.368, 9.153, 22.196], [-3.312, 3.254, 22.196], [-5.893, 3.991, 22.196], [-8.474, 4.729, 22.196], [-5.525, 10.996, 22.196]]}, "structure_relaxed_by_DFT": {"cell_angstrom": [[5.53, 5.53, 0.0], [-11.06, 5.53, 0.0], [0.0, 0.0, 27.696]], "elements": ["Mo", "Mo", "Mo", "Mo", "Mo", "Mo", "Mo", "Mo", "Mo", "Mo", "Mo", "Mo", "B", "B", "B", "B", "B", "B", "Mo", "Mo", "Mo", "Mo", "Mo", "Mo", "Mo", "Mo", "Mo", "Mo", "Mo", "Mo", "B", "B", "B", "B", "B", "B", "Mo", "Mo", "Mo", "Mo", "Mo", "Mo", "Mo", "Mo", "Mo", "Mo", "Mo", "Mo", "B", "B", "B", "B", "B", "B", "Mo", "Mo", "Mo", "Mo", "Mo", "Mo", "Mo", "Mo", "Mo", "Mo", "Mo", "Mo", "B", "B", "B", "B", "B", "B", "Os", "Os", "Os", "Os", "Os", "Os", "Os", "Os", "Os", "Os", "Os", "Os", "Os", "Os", "Os", "Os", "Os", "Os", "Os", "Os", "Os", "Os", "Os", "Os", "Os", "Os", "Os", "Os", "Os", "Os", "Os", "Os", "Os", "Os", "Os", "Os", "Os", "Os", "Os", "Os", "Os", "Os", "Os", "Os", "Os", "Os", "Os", "Os", "Os", "Os", "Os", "Os", "Os", "Os", "Os", "Os", "Os", "Os", "Os", "Os"], "positions_angstrom": [[-1.733, 4.635, 13.322], [-7.338, 4.609, 13.274], [3.686, 4.436, 13.316], [-4.536, 3.828, 13.244], [-4.615, 9.082, 13.303], [0.995, 3.812, 13.316], [1.88, 6.604, 13.311], [-3.743, 6.423, 13.273], [-9.318, 6.491, 13.343], [-0.966, 1.785, 13.345], [-0.944, 7.479, 13.315], [-6.531, 7.199, 13.262], [-2.718, 2.829, 12.106], [-2.771, 8.291, 12.124], [-8.322, 8.238, 12.097], [-5.537, 5.521, 11.977], [-0.019, -0.049, 12.191], [0.029, 5.597, 12.154], [0.959, 7.385, 10.919], [-4.59, 7.359, 10.9], [0.92, 1.811, 10.943], [-1.808, 0.934, 10.946], [-1.812, 6.49, 10.934], [-7.386, 6.459, 10.87], [-0.916, 3.726, 10.929], [-6.478, 3.693, 10.9], [-6.483, 9.211, 10.914], [-3.671, 4.595, 10.874], [-3.73, 10.107, 10.946], [1.829, 4.604, 10.928], [-2.737, 2.752, 9.768], [-2.77, 8.298, 9.758], [2.741, 2.775, 9.772], [-5.531, 5.526, 9.806], [-0.007, -0.007, 9.753], [0.01, 5.544, 9.768], [-1.828, 4.593, 8.545], [-7.358, 4.593, 8.545], [3.703, 4.593, 8.545], [-4.593, 3.702, 8.545], [-4.593, 9.233, 8.545], [0.938, 3.702, 8.545], [1.828, 6.468, 8.545], [-3.702, 6.468, 8.545], [-9.233, 6.468, 8.545], [-0.938, 1.828, 8.545], [-0.938, 7.358, 8.545], [-6.468, 7.358, 8.545], [-5.53, 5.53, 7.391], [-11.06, 5.53, 7.391], [0.0, 5.53, 7.391], [-2.765, 2.765, 7.383], [-2.765, 8.295, 7.383], [-8.295, 8.295, 7.383], [0.929, 7.368, 6.202], [-4.601, 7.368, 6.202], [0.929, 1.838, 6.202], [-1.838, 0.929, 6.202], [-1.838, 6.459, 6.202], [-7.368, 6.459, 6.202], [-0.929, 3.692, 6.202], [-6.459, 3.692, 6.202], [-6.459, 9.222, 6.202], [-3.692, 4.601, 6.202], [-3.692, 10.131, 6.202], [1.838, 4.601, 6.202], [-2.765, 2.765, 5.5], [-2.765, 8.295, 5.5], [-8.295, 8.295, 5.5], [-5.53, 5.53, 5.506], [-11.06, 5.53, 5.506], [0.0, 5.53, 5.506], [-2.264, 2.139, 15.634], [-0.409, 3.955, 15.55], [-3.026, 4.73, 15.591], [-5.52, 5.469, 15.328], [-8.03, 6.197, 15.606], [-10.66, 6.928, 15.634], [1.46, 5.766, 15.644], [-1.139, 6.508, 15.636], [-3.691, 7.348, 15.66], [-6.238, 8.125, 15.61], [-8.822, 8.781, 15.595], [-4.809, 2.82, 15.581], [-1.821, 9.13, 15.656], [-4.379, 9.978, 15.636], [-6.982, 10.705, 15.672], [-0.734, 2.505, 17.823], [1.106, 4.326, 17.812], [-1.472, 5.059, 17.839], [-4.062, 5.831, 17.804], [-6.607, 6.579, 17.805], [-9.19, 7.306, 17.817], [2.947, 6.196, 17.812], [0.368, 6.912, 17.796], [-2.199, 7.657, 17.82], [-4.78, 8.423, 17.828], [-7.354, 9.151, 17.811], [-3.332, 3.252, 17.812], [-5.883, 3.992, 17.788], [-8.444, 4.725, 17.823], [-5.507, 11.003, 17.84], [-2.209, 2.148, 19.976], [-0.365, 3.992, 19.976], [-2.946, 4.729, 19.976], [-5.527, 5.466, 19.976], [-8.107, 6.204, 19.976], [-10.688, 6.941, 19.976], [1.478, 5.835, 19.976], [-1.102, 6.572, 19.976], [-3.683, 7.31, 19.976], [-6.264, 8.047, 19.976], [-8.845, 8.784, 19.976], [-4.789, 2.886, 19.976], [-1.84, 9.153, 19.976], [-4.421, 9.891, 19.976], [-7.001, 10.628, 19.976], [-0.734, 2.517, 22.132], [1.11, 4.36, 22.132], [-1.471, 5.098, 22.132], [-4.052, 5.835, 22.132], [-6.633, 6.572, 22.132], [-9.213, 7.31, 22.132], [2.953, 6.204, 22.132], [0.372, 6.941, 22.132], [-2.208, 7.678, 22.132], [-4.789, 8.416, 22.132], [-7.37, 9.153, 22.132], [-3.314, 3.254, 22.132], [-5.895, 3.992, 22.132], [-8.476, 4.729, 22.132], [-5.527, 10.997, 22.132]]}, "run_times": ["search of a film's placings with PET-MAD (132 atoms): 104 s on 16 vCPUs (AMD EPYC).", "r²SCAN+rVV10 relaxation of a slab, 5 runs (60 to 132 atoms): 67 to 685 s each on 16 vCPUs (AMD EPYC, Intel Xeon)."]}